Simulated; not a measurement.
{"formula": "Ba2Ca3Al3Ge4", "space_group": "P-62m", "property": "orbital make-up of the electronic states", "method": {"name": "r²SCAN, with Löwdin's projections of the states", "program": "our DFT code", "known_error": "In our tests on 61 crystals, our DFT code and VASP agreed within 0.05 eV on a centre and 1 point on a share nine times in ten, but another choice of orbitals often changes a share by 10 to 60% of itself, and typically moves a centre by 0.1 eV, or by 0.3 for an early metal's d and 0.7 for a metal's p."}, "notes": ["Our DFT code projects the states on free atoms' orbitals, made orthogonal by Löwdin's method, and our own script averages over energy, so counts and shares are approximate.", "A shell's centre is the mean energy of the middle 80% of its filled states, over all its element's atoms, and its marks are the means around their 10% and 90% points. Its count includes its share of the bonds, so a formally empty shell has one too.", "Energies are from the Fermi level, and states are counted down to −17 eV. A shell may have gaps between its marks, so its centre is a mean and needn't be a level. Weight in a distant band can pull a mark far out, and the centre too.", "Densities of states are of both spins, and are converged to about 5%, except beside narrow peaks and in dips. Those at the Fermi level are averaged over about 0.1 eV, so beside a steep edge they take in its tail.", "The rest of the states lies in shells that aren't named, such as most elements' outer s, or in no orbital, as between the atoms. Most metals' empty p shells aren't projected on, so their neighbours' counts and shares take in part of that weight.", "The empty d shells of Ba and Ca are projected on for the shares, and not for the counts.", "The d shells of Ba and Ca are wide enough to take in part of the neighbours' states, so their weight at the Fermi level can be too high.", "These states are calculated without spin–orbit coupling, which would split Ba 5p."], "structure": {"cell": {"a": 9.407, "c": 4.315}, "sites": [["Ba", "2c", "1/3", "2/3", 0], ["Ca", "3g", 0.2434, 0, 0.5], ["Al", "3f", 0.7312, 0, 0], ["Ge", "1a", 0, 0, 0], ["Ge", "3g", 0.594, 0, 0.5]], "relaxed_in": "r²SCAN", "starting_structure": "a calculated one, made by putting other elements into a structure from the Materials Project or the Crystallography Open Database and relaxing it with the learned potential PET-OMat"}, "values": {"filled_shells": {"Ba 5p": {"electrons_per_atom": 6.0, "centre_eV": -13.91, "lower_mark_eV": -14.0, "upper_mark_eV": -13.5}, "Al 3p": {"electrons_per_atom": 2.5, "centre_eV": -3.09, "lower_mark_eV": -8.9, "upper_mark_eV": -0.3}, "Ge 4s": {"electrons_per_atom": 1.5, "centre_eV": -8.52, "lower_mark_eV": -9.8, "upper_mark_eV": -4.1}, "Ge 4p": {"electrons_per_atom": 3.7, "centre_eV": -2.29, "lower_mark_eV": -5.0, "upper_mark_eV": -1.0}}, "states_at_the_fermi_level_per_eV_per_atom": 0.66, "mean_states_per_eV_per_atom_in_ranges_from_the_fermi_level": {"−1.5 to 0 eV": 0.45, "−0.3 to 0 eV": 0.48, "0 to 0.3 eV": 0.64, "0 to 1.5 eV": 0.41}, "shares_at_the_fermi_level_percent": {"Ba 5d": 27, "Al 3p": 24, "Ca 3d": 21, "Ge 4p": 17, "Ge 4s": 1, "the rest": 10}, "states_at_the_fermi_level_per_eV_per_atom_of_its_element": {"Ba 5d": 1.08, "Ca 3d": 0.55, "Al 3p": 0.63, "Ge 4s": 0.027, "Ge 4p": 0.33}}, "ground_state": {"method": "r²SCAN", "program": "our DFT code", "energy_above_hull_meV_per_atom": 21, "magnetic_order": "none"}, "notes_on_the_results": {"notes": ["Within 1.5 eV of the Fermi level the density of states, per eV and atom and averaged over about 0.1 eV, is highest (1.04) at −1.35 eV. It stays above half of that from −2.28 to −1.12 eV, which reaches beyond those 1.5 eV. Within 1.5 eV of the Fermi level it is lowest (0.11) at −0.90 eV."]}, "run_times": {"this_property": ["Our DFT code, r²SCAN single point with density of states, 2 runs (12 atoms, 200 k-points, 960-point k-mesh for the density of states): 28 to 36 s each on 16 vCPUs (AMD EPYC).", "Of these, the runs added for the analysis of the shells (methods run: r²SCAN) used 7.5 vCPU-minutes.", "Of these, the runs added for the analysis of the Fermi level (methods run: r²SCAN) used 9.6 vCPU-minutes.", "A calculation may also rest on runs that weren't added for it."]}}